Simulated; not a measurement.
{"formula": "TaFeRuIr", "space_group": "Pmmm", "property": "band gap", "method": {"name": "HSE06, without phonons or spin–orbit coupling", "program": "dft", "known_error": "In our tests HSE06 closed several narrow gaps, of up to 0.3 eV, and an optical one of 0.75 eV. A zero can also be false where the real crystal has a lower symmetry."}, "notes": ["The remaining notes are on the crystal's structure and ground state.", "r²SCAN puts the magnetic metals Cr, Fe and Co too low in energy beside many of their compounds, so one that has been made can seem unstable, most of all where that element is among its competing phases.", "r²SCAN can give a metal moments that are too large, or that the real one lacks, and can choose the wrong order."], "values": {"band_gap_eV": 0.0}, "structure": {"cell": {"a": 3.524, "b": 3.997, "c": 4.08}, "sites": [["Ta", "1a", 0, 0, 0], ["Fe", "1g", 0, 0.5, 0.5], ["Ru", "1f", 0.5, 0.5, 0], ["Ir", "1d", 0.5, 0, 0.5]], "relaxed_in": "r²SCAN", "starting_structure": "a calculated one from the Alexandria database"}, "ground_state": {"method": "r²SCAN", "program": "dft", "energy_above_hull_meV_per_atom": 70, "band_gap_eV": 0.0, "band_gap_with_spin_orbit_eV": 0.0, "magnetic_order": "antiferromagnetic"}, "run_times": {"this_property": ["HSE06 single point with band energies (8 atoms, 128 k-points, bands at 7 k-points, spin-polarised): 36 s on 16 vCPUs (AMD EPYC).", "HSE06 single point (8 atoms, 128 k-points, spin-polarised): 17 s on 16 vCPUs (AMD EPYC).", "Together these used 14 vCPU-minutes."]}}